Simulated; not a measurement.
{"formula": "MgCo2Ge", "space_group": "Fm-3m", "property": "optical response and colour of a metal", "method": {"name": "r²SCAN", "program": "dft", "known_error": "In our tests on 21 metals, its reflectance near 633 nm missed the measured one by 4 percentage points in the median, but by 19 to 28 in copper, TiN and AuAl₂, and in an earlier test by 38 in VN."}, "notes": ["The spectrum is that of independent particles, without local fields or spin–orbit coupling. The free electrons' damping isn't calculated, but taken as 0.1 eV. The transitions between bands are smeared by 0.1 eV, and their lifetimes, which would smooth peaks and dips, are left out.", "A reflectance is a flat surface's at normal incidence, and the colour is that of its mirror reflection in daylight. They and ε are means over polarisations. The film is free-standing and has that mean ε, and the sunlight is AM1.5G. The sphere is far smaller than the wavelength, and a value for a range is a mean over photon energy.", "These are the figures of the magnetic order that is given, and can change much with that order. The plasma energy and colour can be far off if the moments are false. Its magnetic order, with its orbitals, has less symmetry than the structure, and so adds to any difference between polarisations. Domains, or warmth, would average that part out.", "The lowest plasmon is taken as the first energy at which ε₁ rises through zero with an ε₂ under 2, or under 5 if that zero is sharp. The strongest peak of energy loss can lie far higher. Over 8 eV ε₁ often grazes zero, so the plasmon can be many eV wide, and another zero could have counted. Its energy hasn't been tested against measurement.", "The remaining notes are on the crystal's structure and ground state.", "r²SCAN puts the magnetic metals Cr, Fe and Co too low in energy beside many of their compounds, so one that has been made can seem unstable, most of all where that element is among its competing phases.", "r²SCAN can give a metal moments that are too large, or that the real one lacks, and can choose the wrong order."], "caution": "The crystal's structure or ground state is in some doubt; see the notes after the results.", "values": {"unscreened_plasma_energy_of_free_electrons_eV": 3.99, "polarisation_of_plasmon_and_onset": "in the direction in which the crystal conducts best", "lowest_plasmon_eV": 18.66, "interband_onset_eV": null, "reflectance_percent": {"450 nm": 46, "550 nm": 56, "633 nm": 55, "650 nm": 55}, "permittivity_at_633_nm": {"ε1": 0.61, "ε2": 22}, "interband_ε2": {"0.5 eV": 20, "0.75 eV": 18, "1 eV": 21, "1.25 eV": 23, "1.5 eV": 25, "2 eV": 21, "3 eV": 8.4, "5 eV": 9.6}, "colour_CIELAB": {"L*": 79, "a*": -3, "b*": 8, "C*": 9}, "sunlight_absorbed_by_an_opaque_piece_percent": 47, "daylight_through_a_10_nm_film_percent": 24, "width_of_hyperbolic_range_eV": null, "absorption_of_a_small_sphere_in_water_um2_per_um3": {"400 to 700 nm": 19, "700 to 1350 nm": 4.8}, "mean_interband_ε2_from_800_to_2500_nm": 21}, "structure": {"cell": {"a": 5.798}, "sites": [["Mg", "4a", 0, 0, 0], ["Co", "8c", 0.25, 0.25, 0.25], ["Ge", "4b", 0.5, 0.5, 0.5]], "relaxed_in": "r²SCAN", "starting_structure": "a calculated one from the Alexandria database"}, "ground_state": {"method": "r²SCAN", "program": "dft", "energy_above_hull_meV_per_atom": 130, "magnetic_order": "antiferromagnetic"}, "notes_on_the_results": {"notes": ["The free electrons' plasma energy is 3.99 eV (4.5 along c, 3.7 along a and 3.7 along b). The plasmon is given for light polarised in the direction in which the crystal conducts best. That polarisation's ε₁ first rises through zero at 0.87 eV, but with an ε₂ of 24 that is too damped to count as a plasmon. The lowest zero that is sharp, or has little loss, is the plasmon at 18.66 eV.", "Up to 8 eV, the mean ε₂ of the transitions between bands has local peaks of 26 at 1.6 eV, 12 at 4.6 eV and 12 at 6.9 eV. For light polarised in the direction in which the crystal conducts best, the ε₂ of the transitions between bands is already over 1 at 0.3 eV, the lowest energy that is looked at, so no onset is given. A clear window, in which it stays under 1 just above the plasmon, is looked for only where the plasmon lies under 5 eV.", "At 633 nm, by axis, ε is −2.0 + 22i along a, −2.0 + 22i along b and 5.9 + 22i along c. Depending on the polarisation, the reflectance runs from 52 to 57%, a contrast of 5 points.", "Between 0.5 and 5 eV, a small sphere of it in water absorbs with its most prominent peak at 3.52 eV, where its cross-section for each volume is 35 μm² per μm³ and ε is −1.0 + 6.8i for the polarisation that absorbs most. By 5 eV that cross-section has risen further, to 48. The sphere's plasmon needs ε₁ near −3.5 and a small ε₂.", "From 2.89 eV to 3.60 eV, ε₁ is negative for one polarisation and positive for another, and that is the widest of several such stretches. But to count as hyperbolic it has to be larger in size than ε₂ in both, and no such range is 0.05 eV wide. Within that stretch it comes nearest at 3.40 eV, where ε is −1.5 + 8.2i along c and 2.5 + 6.9i along b.", "The order of its spins splits polarisations that the structure makes alike, so its contrast between polarisations and any hyperbolic range may owe something to that order, and aren't given as values.", "The remaining notes are on the crystal's structure and ground state.", "In its magnetic order, a distortion strains the crystal by up to 2.7%, which is averaged out in the structure that is given."]}, "run_times": {"this_property": ["r²SCAN single point with independent-particle optics (8 atoms, 864 k-points, 111 bands, k·p interpolation between the k-points, spin-polarised): 2.7 min on 4 vCPUs (Intel Xeon)."]}}